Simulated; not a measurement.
{"formula": "LiSbBr4", "space_group": "P2/m", "property": "Bader charges", "method": {"name": "r²SCAN+rVV10, with Bader's analysis of the density", "program": "our DFT code", "known_error": "In our tests on over 100 crystals, our DFT code's and VASP's mean charges of an element differed by 0.01 e in the median, and by about 0.3 e at most, in perchlorates, where our DFT code's match a calculation with all the electrons."}, "notes": ["Sites are numbered by element in the order of the structure's list, and are given only where an element's atoms differ by 0.05 e or more.", "A Bader charge is not an oxidation state: in a salt it's usually smaller, and in an alloy it also counts how the atoms share the space.", "Our own script averages the atoms' charges, and gives any maximum of the density on a bond between two like atoms of a non-metal or metalloid to those atoms.", "The values leave out spin–orbit coupling.", "The remaining notes are on the crystal's structure and ground state.", "The gap of a halide in r²SCAN+rVV10 is typically 25 to 35% too narrow, by our tests."], "values": {"mean_charges_e": {"Li": 0.91, "Sb": 1.41, "Br": -0.58}, "charges_of_unlike_sites_e": {"Br1": -0.51, "Br2": -0.65}, "mean_basin_volumes_Å3": {"Li": 3.9, "Sb": 20.2, "Br": 37.2}}, "structure": {"cell": {"a": 6.872, "b": 3.995, "c": 6.686, "beta": 109.08}, "sites": [["Li", "1a", 0, 0, 0], ["Sb", "1e", 0.5, 0.5, 0], ["Br", "2m", 0.2475, 0, 0.7384], ["Br", "2n", 0.2364, 0.5, 0.2372]], "relaxed_in": "r²SCAN+rVV10", "starting_structure": "a calculated one from the Alexandria database"}, "ground_state": {"method": "r²SCAN+rVV10", "program": "our DFT code", "energy_above_hull_meV_per_atom": 27, "magnetic_order": "none"}, "run_times": {"this_property": ["Our DFT code, r²SCAN+rVV10 single point with Bader charges (6 atoms, 240 k-points): 27 s on 4 vCPUs (Intel Xeon)."]}}